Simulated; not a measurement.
{"formula": "AgInSnTe4", "space_group": "I-4", "property": "dielectric response", "method": {"name": "r²SCAN perturbation theory for the field, and r²SCAN+rVV10 finite displacements for the vibrations, at 0 K", "program": "dft", "known_error": "In our tests against measurements, in r²SCAN, electronic permittivities over 5, in transition metals' compounds, were typically 16% too high (12 crystals), and static ones under 20 in those compounds were 13% off (10, mostly measured at room temperature)."}, "notes": ["In our tests on crystals that have gaps under 1.5 eV and no Pb or Bi, the electronic permittivity was up to 40% off.", "The indices and the reflectance, at normal incidence, hold well below the gap and above the vibrations, and the polarisability is by Clausius and Mossotti's relation. A single permittivity is a mean over directions, and the single index and the reflectance follow from the mean electronic permittivity. The principal indices are listed lowest first, and the birefringence is their spread.", "Tensors have x along a and y in the plane of a and b, and a Born tensor is that of the atom at its site's listed position, with a row for each direction of the field.", "The listed frequencies are harmonic, at Γ and transverse, with each degenerate set given once. Stability away from Γ wasn't calculated.", "The static permittivity is for a cell that keeps its shape, so it leaves out any part from a piezoelectric strain.", "The values leave out spin–orbit coupling.", "The remaining notes are on the crystal's structure and ground state.", "r²SCAN+rVV10 puts Cu's and Ag's filled d levels too high, so such a compound's gap is typically 0.6 to 1.1 eV too narrow, and can close.", "With spin–orbit coupling a gap in r²SCAN+rVV10 is usually too narrow, so it needn't be nearer the real one than the gap without."], "caution": "Some of these results are doubtful; see the notes after them.", "structure": {"cell": {"a": 6.244, "c": 12.245}, "sites": [["Ag", "2a", 0, 0, 0], ["In", "2c", 0, 0.5, 0.25], ["Sn", "2b", 0, 0, 0.5], ["Te", "8g", 0.2207, 0.2768, 0.6371]], "relaxed_in": "r²SCAN+rVV10", "starting_structure": "a guess, made by putting other elements into another crystal's structure, and relaxing or resizing it with learned potentials"}, "values": {"static_permittivity": 13.3, "electronic_permittivity": 10.6, "ionic_permittivity": 2.73, "refractive_index": 3.26, "principal_refractive_indices": [3.247, 3.247, 3.276], "birefringence": 0.029, "reflectance_below_the_gap": 0.281, "electronic_polarisability_Å3_per_formula_unit": 43.4, "static_permittivity_tensor": [[12.9, 0, 0], [0, 12.9, 0], [0, 0, 14.2]], "electronic_permittivity_tensor": [[10.5, 0, 0], [0, 10.5, 0], [0, 0, 10.7]], "born_charges_e": [{"site": "Ag", "mean": 1.06, "tensor": [[1.05, 0.01, 0], [-0.01, 1.05, 0], [0, 0, 1.06]]}, {"site": "In", "mean": 2.83, "tensor": [[2.81, -0.55, 0], [0.55, 2.81, 0], [0, 0, 2.88]]}, {"site": "Sn", "mean": 2.78, "tensor": [[2.61, 0.67, 0], [-0.67, 2.61, 0], [0, 0, 3.12]]}, {"site": "Te", "mean": -1.67, "tensor": [[-2.09, -0.17, -0.49], [-0.11, -1.15, 0.35], [-0.43, 0.58, -1.77]]}], "infrared_active_frequencies_cm-1": [40, 55, 60, 78, 114, 124, 147, 167, 180, 191], "permittivity_that_each_adds": [0.19, 0.27, 0.06, 0.1, 0.39, 0.26, 0.4, 0.62, 0.3, 0.14], "other_optical_frequencies_cm-1": [95, 122, 135], "highest_polar_longitudinal_frequency_cm-1": 195}, "ground_state": {"method": "r²SCAN+rVV10", "program": "dft", "energy_above_hull_meV_per_atom": 5, "magnetic_order": "none"}, "notes_on_the_results": {"notes": ["The least direct gap is only 0.94 eV in r²SCAN+rVV10, whose gaps are usually too narrow, so the electronic permittivity and the figures that grow with it may be too large. In our tests r²SCAN's ε∞ was 7% above measurement in GaAs, but 29% in Cu₂O, whose band edge has d states.", "Of the 2.73 that the ions add to the mean permittivity, 0.62 comes from the vibration at 167 cm⁻¹ (kinetic energy 52% In and 45% Te), 0.40 from that at 147 cm⁻¹ (58% Te and 42% In) and 0.39 from that at 114 cm⁻¹ (49% Te and 48% Ag). The lowest vibration that adds 0.1 or more is at 40 cm⁻¹ (52% Te, 33% Ag and 13% In), and adds 0.19. The polar vibrations' mean frequency, weighted by what each adds and taken over inverse squares, is 90 cm⁻¹.", "The lowest optical vibration's kinetic energy is 52% Te, 33% Ag and 13% In, and the highest one's 59% Sn and 40% Te."]}, "run_times": {"this_property": ["r²SCAN+rVV10 finite-difference Γ-point phonons with their ground state (7 atoms, 5×5×5 k-mesh): 62 s on 16 vCPUs (AMD EPYC).", "r²SCAN DFPT permittivity and Born charges with their ground state (7 atoms, 5×5×5 k-mesh, 7×7×7 k-mesh for the density and further k-points of its own for the field's response): 99 s on 16 vCPUs (AMD EPYC).", "Together these used 43 vCPU-minutes."]}}